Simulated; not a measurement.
{"formula": "Na3LaU2N6", "space_group": "C2/m", "property": "effective masses", "method": {"name": "r²SCAN without spin–orbit coupling or phonons, as the bare bands' conductivity masses, averaged over each edge's carriers at 300 K", "program": "The DFT code and BoltzTraP2 26.3.1"}, "notes": ["A carrier's mass is the harmonic mean over directions.", "The distance to the next band is the least at one k-point, among the states within 0.1 eV of the edge.", "In reality an actinide's 5f bands are much changed by spin–orbit coupling and by correlation, which are left out, so the figures for any edge that is made of them are only a rough guide.", "Coordinates of k are in the reciprocal axes of the conventional cell.", "The remaining notes are on the crystal's structure and ground state.", "In our tests against measurement, r²SCAN bound U₂N₃ too strongly, by 0.12 to 0.15 eV per atom, though it had UN's formation energy right.", "With spin–orbit coupling a gap in r²SCAN is usually too narrow, so it needn't be nearer the real one than the gap without."], "caution": "Some of these results are doubtful; see the notes after them.", "values": {"electron_mass_mₑ": 5.5, "electron_masses_by_direction_mₑ": {"along b": 3.3, "at 23° from [101]": 5.1, "at 19° from [10−1]": 23}, "electron_density_of_states_mass_mₑ": 5.8, "effective_density_of_conduction_states_at_300_K_per_cm3": 3.5e+20, "conduction_bottom_at": "zone-boundary point k = (0, 0, 0.5)", "distance_to_the_next_conduction_band_eV": 0.13, "hole_mass_mₑ": 1.5, "hole_masses_by_direction_mₑ": {"at 18° from the normal to the bc plane": 0.64, "along b": 3.2, "at 18° from c": 5.6}, "hole_density_of_states_mass_mₑ": 2.2, "effective_density_of_valence_states_at_300_K_per_cm3": 7.9e+19, "valence_top_at": "zone-boundary point k = (0, 0, 0.5)", "distance_to_the_next_valence_band_eV": 0.65}, "structure": {"cell": {"a": 15.347, "b": 3.588, "c": 6.962, "beta": 101.88}, "sites": [["Na", "2a", 0, 0, 0], ["Na", "4i", 0.3257, 0, 0.6605], ["La", "2c", 0, 0, 0.5], ["U", "4i", 0.331, 0, 0.1649], ["N", "4i", 0.1644, 0, 0.6401], ["N", "4i", 0.1898, 0, 0.057], ["N", "4i", 0.4648, 0, 0.2397]], "relaxed_in": "r²SCAN", "starting_structure": "a calculated one from the Alexandria database"}, "ground_state": {"method": "r²SCAN", "program": "dft", "energy_above_hull_meV_per_atom": 0, "magnetic_order": "none"}, "notes_on_the_results": {"notes": ["HSE06 puts the conduction bottom at zone-boundary point k = (0.5, 0.5, −0.5), so the electrons' masses may differ from these.", "The gap of these bands, 1.04 eV, is well under HSE06's with spin–orbit coupling, 1.99, so their edges may be other states than the real ones, or have other shapes.", "The remaining notes are on the crystal's structure and ground state.", "At its size, the gap in r²SCAN is typically 20 to 40% too narrow, by our tests, and can be under half the real one."], "on_the_method": {"known_error": "We have no test on bands as narrow as its electrons', whose masses depend strongly on the functional, and whose real carriers often hop as small polarons."}}, "run_times": {"this_property": ["r²SCAN single point with band energies (12 atoms, 60 k-points, bands at 82 k-points): 29 s on 4 vCPUs (Intel Xeon).", "r²SCAN single point with band energies, 4 runs (12 atoms, 60 k-points): from 6 s (bands at 263 k-points) to 21 s (bands at 320 k-points) on 16 vCPUs, summing to 56 s.", "BoltzTraP2, band interpolation and Boltzmann transport (12 atoms, 4 bands, 598 irreducible k-points): 8 s on 4 vCPUs (AMD EPYC).", "Together these used 17 vCPU-minutes."]}}